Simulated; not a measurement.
{"series": "O K edges: added H atoms in amorphous In–Ga–Zn oxide (In:Ga:Zn = 5:1:6)", "what_changes": "the site", "about": "These values are gathered from the members' own records, and the series may have further members that aren't given here. A pair of members is compared in the methods that have both. The methods disagree on it if two put it in opposite orders, each by more than any stated margin, and it's otherwise too close to tell if one is within that margin. Signs are counted likewise. A percentage is null where the mean size is within the margin. Agreement between methods doesn't show that they're right.", "quantities": [{"quantity": "the edge of a hydroxyl's O at charge +1, in eV", "methods_and_checks": ["Plane-wave PAW DFT in VASP 6.6.1, with the potentials In_d, Ga_d_GW, Zn, O and H, at 450 eV, in a periodic amorphous cell of about 72 metal atoms, made self-consistent at the one k-point (¼, ¼, ¼). Each run begins with a rough one in PBEsol, which in a charged cell gives a BRMIX warning, as it starts from neutral atoms. Every run is a single point at a structure that r²SCAN relaxed in our DFT code, in a cell that a learned potential had quenched. A defect's structure is a minimum from a search about one site. It needn't be the lowest there, nor its charge the stable one. The cell has one defect for about 100 O, and a uniform background cancels any charge. Its O are matched to the perfect film's by the least movement, which also names any vacant site, and a distance from the defect is from the nearest of that site and its H. The O K edge is the absorption of X-rays by one O's 1s electron, in the dipole approximation, as the mean of three polarisations. The cell is made self-consistent, without spin, with a whole 1s electron or half of one taken from that O and from the cell, in the meta-GGA r²SCAN or LAK. With that density held, the empty levels are found at four special k-points. A line's energy is its level, plus the cost in total energy of the whole hole in the same functional, plus one constant for each method, which puts crystalline ZnO's highest peak at 537.6 eV, the median of seven published spectra, which span 1.1 eV. Lines are Gaussians, 1 eV wide at half height, and there are no vibrations or excitations of a second electron. Everything is for 528 to 548 eV. The edge is where the cross-section first reaches 0.25 Mb, the mean energy is weighted by it, and a peak is a maximum that stands out by 3% of the highest. An initial-state shift is the depth of r²SCAN's 1s level with no hole, less the mean in the perfect cell. For that, the levels of the half of the atoms that lie furthest from the defect are aligned with the perfect cell's. The O is the hydroxyl's, or at a vacancy the one within 4 Å whose level the vacancy changes most, up or down. It's compared with the O at the same site of the perfect film. A film's spectrum would be the mean over all its O. The initial-state shifts aren't corrected for the charged defect's periodic images or background. In, Ga and Zn count as bonded to O within 2.65, 2.35 and 2.5 Å, and to H within 2.45, 2.2 and 2.25, and H to O within 1.3. At three sites in r²SCAN with a whole hole, a 3×3×3 mesh in place of the four k-points changed the cross-section by 1% on average, and moved the edge and peaks by at most 0.1 eV, though a faint peak can come or go. No larger cell was tried, and no second code has repeated a spectrum. Six measured peaks of crystalline β-Ga₂O₃, In₂O₃ and Mg(OH)₂ were compared with our nearest ones. On the scale that we had fixed beforehand, from the highest peaks of ZnO and MgO, r²SCAN's with a whole hole were 1.0 eV off on average, or 30% of the peaks' spacing, which misses our bar of 15%. That matched different peaks of MgO, so after seeing the spectra we set the scale here on ZnO alone. On it the miss is 0.5 eV (15%) with a whole hole in either functional, which is no fresh test. Half a hole does as well on the oxides, but gives no separate first peak in the hydroxide. The heights weren't checked, and we found no measured spectrum of a film like these or of a defect."], "members": [{"member": "cell 1, site 103, O 110 (InZn2)", "note": "Its form leaves a lasting rearrangement of the film.", "r²SCAN, whole hole": 532.88, "r²SCAN, half a hole": 533.25, "LAK, whole hole": 532.82}, {"member": "cell 1, site 137, O 97 (InZn2)", "r²SCAN, whole hole": 533.41, "r²SCAN, half a hole": 533.37, "LAK, whole hole": 533.51}, {"member": "cell 1, site 138, O 142 (In2Zn)", "r²SCAN, whole hole": 532.71, "r²SCAN, half a hole": 533.09, "LAK, whole hole": 532.49}, {"member": "cell 1, site 149, O 148 (In2Zn)", "r²SCAN, whole hole": 532.79, "r²SCAN, half a hole": 532.68, "LAK, whole hole": 532.85}, {"member": "cell 2, site 109, O 74 (InZn2)", "r²SCAN, whole hole": 533.35, "r²SCAN, half a hole": 533.43, "LAK, whole hole": 533.28}, {"member": "cell 2, site 112, O 76 (In2Zn)", "r²SCAN, whole hole": 533.39, "r²SCAN, half a hole": 533.79, "LAK, whole hole": 533.28}, {"member": "cell 2, site 133, O 96 (InGaZn)", "r²SCAN, whole hole": 533.66, "r²SCAN, half a hole": 533.73, "LAK, whole hole": 533.66}, {"member": "cell 2, site 145, O 145 (In3)", "note": "Its form leaves a lasting rearrangement of the film. Its form lies over another that a wider search found at its site.", "r²SCAN, whole hole": 533.24, "r²SCAN, half a hole": 533.4, "LAK, whole hole": 533.16}, {"member": "cell 3, site 131, O 87 (In2Zn)", "r²SCAN, whole hole": 533.49, "r²SCAN, half a hole": 533.66, "LAK, whole hole": 533.49}, {"member": "cell 3, site 73, O 155 (In2Zn)", "note": "Its form leaves a lasting rearrangement of the film.", "r²SCAN, whole hole": 532.6, "r²SCAN, half a hole": 532.51, "LAK, whole hole": 532.62}, {"member": "cell 3, site 79, O 146 (In2Zn)", "r²SCAN, whole hole": 532.78, "r²SCAN, half a hole": 532.65, "LAK, whole hole": 532.82}, {"member": "cell 3, site 97, O 80 (InZn2)", "r²SCAN, whole hole": 533.41, "r²SCAN, half a hole": 533.47, "LAK, whole hole": 533.49}, {"member": "cell 4, site 100, O 86 (In2Zn)", "r²SCAN, whole hole": 533.37, "r²SCAN, half a hole": 533.53, "LAK, whole hole": 533.41}, {"member": "cell 4, site 115, O 152 (In2Zn)", "r²SCAN, whole hole": 533.52, "r²SCAN, half a hole": 533.51, "LAK, whole hole": 533.64}, {"member": "cell 4, site 151, O 102 (In2)", "r²SCAN, whole hole": 532.83, "r²SCAN, half a hole": 532.72, "LAK, whole hole": 532.94}, {"member": "cell 4, site 81, O 81 (InZn2)", "r²SCAN, whole hole": 533.19, "r²SCAN, half a hole": 533.12, "LAK, whole hole": 533.2}, {"member": "cell 5, site 123, O 139 (In3)", "r²SCAN, whole hole": 533.78, "r²SCAN, half a hole": 533.8, "LAK, whole hole": 533.81}, {"member": "cell 5, site 148, O 111 (InZn2)", "note": "Its form lies over another that a wider search found at its site.", "r²SCAN, whole hole": 533.87, "r²SCAN, half a hole": 533.85, "LAK, whole hole": 533.91}, {"member": "cell 5, site 148, from a later search, O 111 (InZn2)", "r²SCAN, whole hole": 533.87, "r²SCAN, half a hole": 533.83, "LAK, whole hole": 533.92}, {"member": "cell 5, site 156, O 156 (Zn3)", "note": "Its form leaves a lasting rearrangement of the film.", "r²SCAN, whole hole": 533.92, "r²SCAN, half a hole": 534.36, "LAK, whole hole": 533.83}, {"member": "cell 5, site 76, O 138 (InZn2)", "r²SCAN, whole hole": 533.24, "r²SCAN, half a hole": 533.5, "LAK, whole hole": 533.19}, {"member": "cell 6, site 120, O 148 (In3)", "r²SCAN, whole hole": 533.28, "r²SCAN, half a hole": 533.13, "LAK, whole hole": 533.36}, {"member": "cell 6, site 130, O 118 (In2Zn)", "r²SCAN, whole hole": 533.14, "r²SCAN, half a hole": 533.28, "LAK, whole hole": 533.13}, {"member": "cell 6, site 133, O 133 (In3)", "note": "Its form leaves a lasting rearrangement of the film.", "r²SCAN, whole hole": 533.22, "r²SCAN, half a hole": 533.23, "LAK, whole hole": 533.29}, {"member": "cell 6, site 82, O 80 (In2Zn)", "note": "Its form leaves a lasting rearrangement of the film.", "r²SCAN, whole hole": 533.91, "r²SCAN, half a hole": 533.88, "LAK, whole hole": 533.98}, {"member": "cell 7, site 100, O 112 (In2Zn)", "r²SCAN, whole hole": 533.09, "r²SCAN, half a hole": 532.9, "LAK, whole hole": 533.21}, {"member": "cell 7, site 101, O 142 (In3)", "note": "Its form relaxes to another structure in HSE06.", "r²SCAN, whole hole": 533.29, "r²SCAN, half a hole": 533.18, "LAK, whole hole": 533.43}, {"member": "cell 7, site 121, O 119 (In2)", "r²SCAN, whole hole": 532.5, "r²SCAN, half a hole": 532.49, "LAK, whole hole": 532.54}, {"member": "cell 7, site 139, O 155 (In3)", "note": "Its form lies over another that a wider search found at its site.", "r²SCAN, whole hole": 532.51, "r²SCAN, half a hole": 532.36, "LAK, whole hole": 532.61}, {"member": "cell 7, site 139, from a later search, O 90 (In3)", "r²SCAN, whole hole": 533.35, "r²SCAN, half a hole": 533.29, "LAK, whole hole": 533.43}], "agreement": {"margin": 0.1, "all methods": {"on_each_member's_sign": {"agree": 30, "disagree": 0}, "on_each_pair's_order": {"agree": 308, "disagree": 30, "too_close_to_tell": 97}}, "r²SCAN, half a hole against r²SCAN, whole hole": {"on_each_member's_sign": {"agree": 30, "disagree": 0}, "on_each_pair's_order": {"agree": 329, "disagree": 10, "too_close_to_tell": 96}, "mean_difference": 0.0467, "mean_absolute_difference_as_percent_of_the_mean_size": 0.0, "mean_absolute_difference_in_changes_between_members_as_percent_of_their_mean_size": 41.4}, "LAK, whole hole against r²SCAN, whole hole": {"on_each_member's_sign": {"agree": 30, "disagree": 0}, "on_each_pair's_order": {"agree": 347, "disagree": 2, "too_close_to_tell": 86}, "mean_difference": 0.0237, "mean_absolute_difference_as_percent_of_the_mean_size": 0.0, "mean_absolute_difference_in_changes_between_members_as_percent_of_their_mean_size": 19.0}}}, {"quantity": "the mean energy of a hydroxyl's O at charge +1, in eV", "methods_and_checks": ["Plane-wave PAW DFT in VASP 6.6.1, with the potentials In_d, Ga_d_GW, Zn, O and H, at 450 eV, in a periodic amorphous cell of about 72 metal atoms, made self-consistent at the one k-point (¼, ¼, ¼). Each run begins with a rough one in PBEsol, which in a charged cell gives a BRMIX warning, as it starts from neutral atoms. Every run is a single point at a structure that r²SCAN relaxed in our DFT code, in a cell that a learned potential had quenched. A defect's structure is a minimum from a search about one site. It needn't be the lowest there, nor its charge the stable one. The cell has one defect for about 100 O, and a uniform background cancels any charge. Its O are matched to the perfect film's by the least movement, which also names any vacant site, and a distance from the defect is from the nearest of that site and its H. The O K edge is the absorption of X-rays by one O's 1s electron, in the dipole approximation, as the mean of three polarisations. The cell is made self-consistent, without spin, with a whole 1s electron or half of one taken from that O and from the cell, in the meta-GGA r²SCAN or LAK. With that density held, the empty levels are found at four special k-points. A line's energy is its level, plus the cost in total energy of the whole hole in the same functional, plus one constant for each method, which puts crystalline ZnO's highest peak at 537.6 eV, the median of seven published spectra, which span 1.1 eV. Lines are Gaussians, 1 eV wide at half height, and there are no vibrations or excitations of a second electron. Everything is for 528 to 548 eV. The edge is where the cross-section first reaches 0.25 Mb, the mean energy is weighted by it, and a peak is a maximum that stands out by 3% of the highest. An initial-state shift is the depth of r²SCAN's 1s level with no hole, less the mean in the perfect cell. For that, the levels of the half of the atoms that lie furthest from the defect are aligned with the perfect cell's. The O is the hydroxyl's, or at a vacancy the one within 4 Å whose level the vacancy changes most, up or down. It's compared with the O at the same site of the perfect film. A film's spectrum would be the mean over all its O. The initial-state shifts aren't corrected for the charged defect's periodic images or background. In, Ga and Zn count as bonded to O within 2.65, 2.35 and 2.5 Å, and to H within 2.45, 2.2 and 2.25, and H to O within 1.3. At three sites in r²SCAN with a whole hole, a 3×3×3 mesh in place of the four k-points changed the cross-section by 1% on average, and moved the edge and peaks by at most 0.1 eV, though a faint peak can come or go. No larger cell was tried, and no second code has repeated a spectrum. Six measured peaks of crystalline β-Ga₂O₃, In₂O₃ and Mg(OH)₂ were compared with our nearest ones. On the scale that we had fixed beforehand, from the highest peaks of ZnO and MgO, r²SCAN's with a whole hole were 1.0 eV off on average, or 30% of the peaks' spacing, which misses our bar of 15%. That matched different peaks of MgO, so after seeing the spectra we set the scale here on ZnO alone. On it the miss is 0.5 eV (15%) with a whole hole in either functional, which is no fresh test. Half a hole does as well on the oxides, but gives no separate first peak in the hydroxide. The heights weren't checked, and we found no measured spectrum of a film like these or of a defect."], "members": [{"member": "cell 1, site 103, O 110 (InZn2)", "note": "Its form leaves a lasting rearrangement of the film.", "r²SCAN, whole hole": 539.37, "r²SCAN, half a hole": 540.05, "LAK, whole hole": 539.32}, {"member": "cell 1, site 137, O 97 (InZn2)", "r²SCAN, whole hole": 539.34, "r²SCAN, half a hole": 539.97, "LAK, whole hole": 539.35}, {"member": "cell 1, site 138, O 142 (In2Zn)", "r²SCAN, whole hole": 538.97, "r²SCAN, half a hole": 539.62, "LAK, whole hole": 538.9}, {"member": "cell 1, site 149, O 148 (In2Zn)", "r²SCAN, whole hole": 539.4, "r²SCAN, half a hole": 539.92, "LAK, whole hole": 539.42}, {"member": "cell 2, site 109, O 74 (InZn2)", "r²SCAN, whole hole": 539.16, "r²SCAN, half a hole": 539.84, "LAK, whole hole": 539.09}, {"member": "cell 2, site 112, O 76 (In2Zn)", "r²SCAN, whole hole": 539.12, "r²SCAN, half a hole": 539.77, "LAK, whole hole": 539.07}, {"member": "cell 2, site 133, O 96 (InGaZn)", "r²SCAN, whole hole": 539.46, "r²SCAN, half a hole": 540.16, "LAK, whole hole": 539.43}, {"member": "cell 2, site 145, O 145 (In3)", "note": "Its form leaves a lasting rearrangement of the film. Its form lies over another that a wider search found at its site.", "r²SCAN, whole hole": 539.29, "r²SCAN, half a hole": 540.01, "LAK, whole hole": 539.25}, {"member": "cell 3, site 131, O 87 (In2Zn)", "r²SCAN, whole hole": 538.77, "r²SCAN, half a hole": 539.46, "LAK, whole hole": 538.77}, {"member": "cell 3, site 73, O 155 (In2Zn)", "note": "Its form leaves a lasting rearrangement of the film.", "r²SCAN, whole hole": 539.49, "r²SCAN, half a hole": 540.03, "LAK, whole hole": 539.5}, {"member": "cell 3, site 79, O 146 (In2Zn)", "r²SCAN, whole hole": 539.36, "r²SCAN, half a hole": 539.9, "LAK, whole hole": 539.34}, {"member": "cell 3, site 97, O 80 (InZn2)", "r²SCAN, whole hole": 539.37, "r²SCAN, half a hole": 540.03, "LAK, whole hole": 539.39}, {"member": "cell 4, site 100, O 86 (In2Zn)", "r²SCAN, whole hole": 539.01, "r²SCAN, half a hole": 539.66, "LAK, whole hole": 538.97}, {"member": "cell 4, site 115, O 152 (In2Zn)", "r²SCAN, whole hole": 539.13, "r²SCAN, half a hole": 539.8, "LAK, whole hole": 539.14}, {"member": "cell 4, site 151, O 102 (In2)", "r²SCAN, whole hole": 539.06, "r²SCAN, half a hole": 539.63, "LAK, whole hole": 539.06}, {"member": "cell 4, site 81, O 81 (InZn2)", "r²SCAN, whole hole": 539.4, "r²SCAN, half a hole": 539.96, "LAK, whole hole": 539.4}, {"member": "cell 5, site 123, O 139 (In3)", "r²SCAN, whole hole": 539.25, "r²SCAN, half a hole": 539.91, "LAK, whole hole": 539.22}, {"member": "cell 5, site 148, O 111 (InZn2)", "note": "Its form lies over another that a wider search found at its site.", "r²SCAN, whole hole": 539.63, "r²SCAN, half a hole": 540.36, "LAK, whole hole": 539.62}, {"member": "cell 5, site 148, from a later search, O 111 (InZn2)", "r²SCAN, whole hole": 539.61, "r²SCAN, half a hole": 540.3, "LAK, whole hole": 539.61}, {"member": "cell 5, site 156, O 156 (Zn3)", "note": "Its form leaves a lasting rearrangement of the film.", "r²SCAN, whole hole": 539.04, "r²SCAN, half a hole": 539.8, "LAK, whole hole": 539.0}, {"member": "cell 5, site 76, O 138 (InZn2)", "r²SCAN, whole hole": 538.64, "r²SCAN, half a hole": 539.33, "LAK, whole hole": 538.59}, {"member": "cell 6, site 120, O 148 (In3)", "r²SCAN, whole hole": 539.27, "r²SCAN, half a hole": 539.84, "LAK, whole hole": 539.25}, {"member": "cell 6, site 130, O 118 (In2Zn)", "r²SCAN, whole hole": 539.05, "r²SCAN, half a hole": 539.65, "LAK, whole hole": 538.99}, {"member": "cell 6, site 133, O 133 (In3)", "note": "Its form leaves a lasting rearrangement of the film.", "r²SCAN, whole hole": 539.06, "r²SCAN, half a hole": 539.64, "LAK, whole hole": 539.02}, {"member": "cell 6, site 82, O 80 (In2Zn)", "note": "Its form leaves a lasting rearrangement of the film.", "r²SCAN, whole hole": 539.37, "r²SCAN, half a hole": 540.07, "LAK, whole hole": 539.38}, {"member": "cell 7, site 100, O 112 (In2Zn)", "r²SCAN, whole hole": 539.66, "r²SCAN, half a hole": 540.25, "LAK, whole hole": 539.71}, {"member": "cell 7, site 101, O 142 (In3)", "note": "Its form relaxes to another structure in HSE06.", "r²SCAN, whole hole": 539.25, "r²SCAN, half a hole": 539.83, "LAK, whole hole": 539.3}, {"member": "cell 7, site 121, O 119 (In2)", "r²SCAN, whole hole": 539.12, "r²SCAN, half a hole": 539.65, "LAK, whole hole": 539.12}, {"member": "cell 7, site 139, O 155 (In3)", "note": "Its form lies over another that a wider search found at its site.", "r²SCAN, whole hole": 539.67, "r²SCAN, half a hole": 540.16, "LAK, whole hole": 539.72}, {"member": "cell 7, site 139, from a later search, O 90 (In3)", "r²SCAN, whole hole": 538.99, "r²SCAN, half a hole": 539.58, "LAK, whole hole": 538.97}], "agreement": {"margin": 0.1, "all methods": {"on_each_member's_sign": {"agree": 30, "disagree": 0}, "on_each_pair's_order": {"agree": 296, "disagree": 2, "too_close_to_tell": 137}}, "r²SCAN, half a hole against r²SCAN, whole hole": {"on_each_member's_sign": {"agree": 30, "disagree": 0}, "on_each_pair's_order": {"agree": 307, "disagree": 0, "too_close_to_tell": 128}, "mean_difference": 0.629, "mean_absolute_difference_as_percent_of_the_mean_size": 0.1, "mean_absolute_difference_in_changes_between_members_as_percent_of_their_mean_size": 28.4}, "LAK, whole hole against r²SCAN, whole hole": {"on_each_member's_sign": {"agree": 30, "disagree": 0}, "on_each_pair's_order": {"agree": 325, "disagree": 0, "too_close_to_tell": 110}, "mean_difference": -0.0137, "mean_absolute_difference_as_percent_of_the_mean_size": 0.0, "mean_absolute_difference_in_changes_between_members_as_percent_of_their_mean_size": 13.6}}}, {"quantity": "the change from the perfect film in the edge of a hydroxyl's O at charge +1, in eV", "methods_and_checks": ["Plane-wave PAW DFT in VASP 6.6.1, with the potentials In_d, Ga_d_GW, Zn, O and H, at 450 eV, in a periodic amorphous cell of about 72 metal atoms, made self-consistent at the one k-point (¼, ¼, ¼). Each run begins with a rough one in PBEsol, which in a charged cell gives a BRMIX warning, as it starts from neutral atoms. Every run is a single point at a structure that r²SCAN relaxed in our DFT code, in a cell that a learned potential had quenched. A defect's structure is a minimum from a search about one site. It needn't be the lowest there, nor its charge the stable one. The cell has one defect for about 100 O, and a uniform background cancels any charge. Its O are matched to the perfect film's by the least movement, which also names any vacant site, and a distance from the defect is from the nearest of that site and its H. The O K edge is the absorption of X-rays by one O's 1s electron, in the dipole approximation, as the mean of three polarisations. The cell is made self-consistent, without spin, with a whole 1s electron or half of one taken from that O and from the cell, in the meta-GGA r²SCAN or LAK. With that density held, the empty levels are found at four special k-points. A line's energy is its level, plus the cost in total energy of the whole hole in the same functional, plus one constant for each method, which puts crystalline ZnO's highest peak at 537.6 eV, the median of seven published spectra, which span 1.1 eV. Lines are Gaussians, 1 eV wide at half height, and there are no vibrations or excitations of a second electron. Everything is for 528 to 548 eV. The edge is where the cross-section first reaches 0.25 Mb, the mean energy is weighted by it, and a peak is a maximum that stands out by 3% of the highest. An initial-state shift is the depth of r²SCAN's 1s level with no hole, less the mean in the perfect cell. For that, the levels of the half of the atoms that lie furthest from the defect are aligned with the perfect cell's. The O is the hydroxyl's, or at a vacancy the one within 4 Å whose level the vacancy changes most, up or down. It's compared with the O at the same site of the perfect film. A film's spectrum would be the mean over all its O. The initial-state shifts aren't corrected for the charged defect's periodic images or background. In, Ga and Zn count as bonded to O within 2.65, 2.35 and 2.5 Å, and to H within 2.45, 2.2 and 2.25, and H to O within 1.3. At three sites in r²SCAN with a whole hole, a 3×3×3 mesh in place of the four k-points changed the cross-section by 1% on average, and moved the edge and peaks by at most 0.1 eV, though a faint peak can come or go. No larger cell was tried, and no second code has repeated a spectrum. Six measured peaks of crystalline β-Ga₂O₃, In₂O₃ and Mg(OH)₂ were compared with our nearest ones. On the scale that we had fixed beforehand, from the highest peaks of ZnO and MgO, r²SCAN's with a whole hole were 1.0 eV off on average, or 30% of the peaks' spacing, which misses our bar of 15%. That matched different peaks of MgO, so after seeing the spectra we set the scale here on ZnO alone. On it the miss is 0.5 eV (15%) with a whole hole in either functional, which is no fresh test. Half a hole does as well on the oxides, but gives no separate first peak in the hydroxide. The heights weren't checked, and we found no measured spectrum of a film like these or of a defect."], "members": [{"member": "cell 1, site 103, O 110 (InZn2)", "note": "Its form leaves a lasting rearrangement of the film.", "r²SCAN, whole hole": 1.32, "r²SCAN, half a hole": 1.84, "LAK, whole hole": 1.28}, {"member": "cell 1, site 137, O 97 (InZn2)", "r²SCAN, whole hole": 1.76, "r²SCAN, half a hole": 1.87, "LAK, whole hole": 1.9}, {"member": "cell 1, site 138, O 142 (In2Zn)", "r²SCAN, whole hole": 1.76, "r²SCAN, half a hole": 2.38, "LAK, whole hole": 1.6}, {"member": "cell 1, site 149, O 148 (In2Zn)", "r²SCAN, whole hole": 1.64, "r²SCAN, half a hole": 1.79, "LAK, whole hole": 1.76}, {"member": "cell 2, site 109, O 74 (InZn2)", "r²SCAN, whole hole": 1.73, "r²SCAN, half a hole": 2.03, "LAK, whole hole": 1.77}, {"member": "cell 2, site 112, O 76 (In2Zn)", "r²SCAN, whole hole": 2.02, "r²SCAN, half a hole": 2.58, "LAK, whole hole": 1.95}, {"member": "cell 2, site 133, O 96 (InGaZn)", "r²SCAN, whole hole": 2.51, "r²SCAN, half a hole": 2.72, "LAK, whole hole": 2.55}, {"member": "cell 2, site 145, O 145 (In3)", "note": "Its form leaves a lasting rearrangement of the film. Its form lies over another that a wider search found at its site.", "r²SCAN, whole hole": 2.12, "r²SCAN, half a hole": 2.55, "LAK, whole hole": 2.08}, {"member": "cell 3, site 131, O 87 (In2Zn)", "r²SCAN, whole hole": 1.87, "r²SCAN, half a hole": 2.29, "LAK, whole hole": 1.89}, {"member": "cell 3, site 73, O 155 (In2Zn)", "note": "Its form leaves a lasting rearrangement of the film.", "r²SCAN, whole hole": 1.91, "r²SCAN, half a hole": 1.99, "LAK, whole hole": 2.04}, {"member": "cell 3, site 79, O 146 (In2Zn)", "r²SCAN, whole hole": 1.78, "r²SCAN, half a hole": 1.82, "LAK, whole hole": 1.88}, {"member": "cell 3, site 97, O 80 (InZn2)", "r²SCAN, whole hole": 2.01, "r²SCAN, half a hole": 2.17, "LAK, whole hole": 2.15}, {"member": "cell 4, site 100, O 86 (In2Zn)", "r²SCAN, whole hole": 2.26, "r²SCAN, half a hole": 2.41, "LAK, whole hole": 2.35}, {"member": "cell 4, site 115, O 152 (In2Zn)", "r²SCAN, whole hole": 2.12, "r²SCAN, half a hole": 2.3, "LAK, whole hole": 2.24}, {"member": "cell 4, site 151, O 102 (In2)", "r²SCAN, whole hole": 1.77, "r²SCAN, half a hole": 1.81, "LAK, whole hole": 1.99}, {"member": "cell 4, site 81, O 81 (InZn2)", "r²SCAN, whole hole": 1.92, "r²SCAN, half a hole": 2.11, "LAK, whole hole": 1.98}, {"member": "cell 5, site 123, O 139 (In3)", "r²SCAN, whole hole": 2.41, "r²SCAN, half a hole": 2.61, "LAK, whole hole": 2.46}, {"member": "cell 5, site 148, O 111 (InZn2)", "note": "Its form lies over another that a wider search found at its site.", "r²SCAN, whole hole": 2.16, "r²SCAN, half a hole": 2.31, "LAK, whole hole": 2.28}, {"member": "cell 5, site 148, from a later search, O 111 (InZn2)", "r²SCAN, whole hole": 2.16, "r²SCAN, half a hole": 2.29, "LAK, whole hole": 2.29}, {"member": "cell 5, site 156, O 156 (Zn3)", "note": "Its form leaves a lasting rearrangement of the film.", "r²SCAN, whole hole": 1.79, "r²SCAN, half a hole": 2.35, "LAK, whole hole": 1.8}, {"member": "cell 5, site 76, O 138 (InZn2)", "r²SCAN, whole hole": 1.79, "r²SCAN, half a hole": 2.3, "LAK, whole hole": 1.79}, {"member": "cell 6, site 120, O 148 (In3)", "r²SCAN, whole hole": 2.2, "r²SCAN, half a hole": 2.13, "LAK, whole hole": 2.3}, {"member": "cell 6, site 130, O 118 (In2Zn)", "r²SCAN, whole hole": 1.97, "r²SCAN, half a hole": 2.33, "LAK, whole hole": 1.98}, {"member": "cell 6, site 133, O 133 (In3)", "note": "Its form leaves a lasting rearrangement of the film.", "r²SCAN, whole hole": 2.15, "r²SCAN, half a hole": 2.27, "LAK, whole hole": 2.23}, {"member": "cell 6, site 82, O 80 (In2Zn)", "note": "Its form leaves a lasting rearrangement of the film.", "r²SCAN, whole hole": 1.59, "r²SCAN, half a hole": 1.66, "LAK, whole hole": 1.69}, {"member": "cell 7, site 100, O 112 (In2Zn)", "r²SCAN, whole hole": 1.5, "r²SCAN, half a hole": 1.6, "LAK, whole hole": 1.64}, {"member": "cell 7, site 101, O 142 (In3)", "note": "Its form relaxes to another structure in HSE06.", "r²SCAN, whole hole": 1.82, "r²SCAN, half a hole": 1.92, "LAK, whole hole": 1.96}, {"member": "cell 7, site 121, O 119 (In2)", "r²SCAN, whole hole": 0.89, "r²SCAN, half a hole": 1.05, "LAK, whole hole": 1.01}, {"member": "cell 7, site 139, O 155 (In3)", "note": "Its form lies over another that a wider search found at its site.", "r²SCAN, whole hole": 1.26, "r²SCAN, half a hole": 1.35, "LAK, whole hole": 1.39}, {"member": "cell 7, site 139, from a later search, O 90 (In3)", "r²SCAN, whole hole": 2.02, "r²SCAN, half a hole": 2.13, "LAK, whole hole": 2.13}], "agreement": {"margin": 0.1, "all methods": {"on_each_member's_sign": {"agree": 30, "disagree": 0}, "on_each_pair's_order": {"agree": 255, "disagree": 55, "too_close_to_tell": 125}}, "r²SCAN, half a hole against r²SCAN, whole hole": {"on_each_member's_sign": {"agree": 30, "disagree": 0}, "on_each_pair's_order": {"agree": 285, "disagree": 28, "too_close_to_tell": 122}, "mean_difference": 0.225, "mean_absolute_difference_as_percent_of_the_mean_size": 12.3, "mean_absolute_difference_in_changes_between_members_as_percent_of_their_mean_size": 53.0}, "LAK, whole hole against r²SCAN, whole hole": {"on_each_member's_sign": {"agree": 30, "disagree": 0}, "on_each_pair's_order": {"agree": 326, "disagree": 1, "too_close_to_tell": 108}, "mean_difference": 0.0717, "mean_absolute_difference_as_percent_of_the_mean_size": 4.9, "mean_absolute_difference_in_changes_between_members_as_percent_of_their_mean_size": 22.7}}}, {"quantity": "the change from the perfect film in the mean energy of a hydroxyl's O at charge +1, in eV", "methods_and_checks": ["Plane-wave PAW DFT in VASP 6.6.1, with the potentials In_d, Ga_d_GW, Zn, O and H, at 450 eV, in a periodic amorphous cell of about 72 metal atoms, made self-consistent at the one k-point (¼, ¼, ¼). Each run begins with a rough one in PBEsol, which in a charged cell gives a BRMIX warning, as it starts from neutral atoms. Every run is a single point at a structure that r²SCAN relaxed in our DFT code, in a cell that a learned potential had quenched. A defect's structure is a minimum from a search about one site. It needn't be the lowest there, nor its charge the stable one. The cell has one defect for about 100 O, and a uniform background cancels any charge. Its O are matched to the perfect film's by the least movement, which also names any vacant site, and a distance from the defect is from the nearest of that site and its H. The O K edge is the absorption of X-rays by one O's 1s electron, in the dipole approximation, as the mean of three polarisations. The cell is made self-consistent, without spin, with a whole 1s electron or half of one taken from that O and from the cell, in the meta-GGA r²SCAN or LAK. With that density held, the empty levels are found at four special k-points. A line's energy is its level, plus the cost in total energy of the whole hole in the same functional, plus one constant for each method, which puts crystalline ZnO's highest peak at 537.6 eV, the median of seven published spectra, which span 1.1 eV. Lines are Gaussians, 1 eV wide at half height, and there are no vibrations or excitations of a second electron. Everything is for 528 to 548 eV. The edge is where the cross-section first reaches 0.25 Mb, the mean energy is weighted by it, and a peak is a maximum that stands out by 3% of the highest. An initial-state shift is the depth of r²SCAN's 1s level with no hole, less the mean in the perfect cell. For that, the levels of the half of the atoms that lie furthest from the defect are aligned with the perfect cell's. The O is the hydroxyl's, or at a vacancy the one within 4 Å whose level the vacancy changes most, up or down. It's compared with the O at the same site of the perfect film. A film's spectrum would be the mean over all its O. The initial-state shifts aren't corrected for the charged defect's periodic images or background. In, Ga and Zn count as bonded to O within 2.65, 2.35 and 2.5 Å, and to H within 2.45, 2.2 and 2.25, and H to O within 1.3. At three sites in r²SCAN with a whole hole, a 3×3×3 mesh in place of the four k-points changed the cross-section by 1% on average, and moved the edge and peaks by at most 0.1 eV, though a faint peak can come or go. No larger cell was tried, and no second code has repeated a spectrum. Six measured peaks of crystalline β-Ga₂O₃, In₂O₃ and Mg(OH)₂ were compared with our nearest ones. On the scale that we had fixed beforehand, from the highest peaks of ZnO and MgO, r²SCAN's with a whole hole were 1.0 eV off on average, or 30% of the peaks' spacing, which misses our bar of 15%. That matched different peaks of MgO, so after seeing the spectra we set the scale here on ZnO alone. On it the miss is 0.5 eV (15%) with a whole hole in either functional, which is no fresh test. Half a hole does as well on the oxides, but gives no separate first peak in the hydroxide. The heights weren't checked, and we found no measured spectrum of a film like these or of a defect."], "members": [{"member": "cell 1, site 103, O 110 (InZn2)", "note": "Its form leaves a lasting rearrangement of the film.", "r²SCAN, whole hole": 0.86, "r²SCAN, half a hole": 1.33, "LAK, whole hole": 0.83}, {"member": "cell 1, site 137, O 97 (InZn2)", "r²SCAN, whole hole": 0.78, "r²SCAN, half a hole": 1.22, "LAK, whole hole": 0.82}, {"member": "cell 1, site 138, O 142 (In2Zn)", "r²SCAN, whole hole": 0.75, "r²SCAN, half a hole": 1.39, "LAK, whole hole": 0.71}, {"member": "cell 1, site 149, O 148 (In2Zn)", "r²SCAN, whole hole": 1.37, "r²SCAN, half a hole": 1.86, "LAK, whole hole": 1.4}, {"member": "cell 2, site 109, O 74 (InZn2)", "r²SCAN, whole hole": 0.62, "r²SCAN, half a hole": 1.08, "LAK, whole hole": 0.62}, {"member": "cell 2, site 112, O 76 (In2Zn)", "r²SCAN, whole hole": 0.89, "r²SCAN, half a hole": 1.42, "LAK, whole hole": 0.86}, {"member": "cell 2, site 133, O 96 (InGaZn)", "r²SCAN, whole hole": 0.92, "r²SCAN, half a hole": 1.39, "LAK, whole hole": 0.92}, {"member": "cell 2, site 145, O 145 (In3)", "note": "Its form leaves a lasting rearrangement of the film. Its form lies over another that a wider search found at its site.", "r²SCAN, whole hole": 1.23, "r²SCAN, half a hole": 1.92, "LAK, whole hole": 1.18}, {"member": "cell 3, site 131, O 87 (In2Zn)", "r²SCAN, whole hole": 0.9, "r²SCAN, half a hole": 1.33, "LAK, whole hole": 0.93}, {"member": "cell 3, site 73, O 155 (In2Zn)", "note": "Its form leaves a lasting rearrangement of the film.", "r²SCAN, whole hole": 1.12, "r²SCAN, half a hole": 1.65, "LAK, whole hole": 1.15}, {"member": "cell 3, site 79, O 146 (In2Zn)", "r²SCAN, whole hole": 0.71, "r²SCAN, half a hole": 1.16, "LAK, whole hole": 0.75}, {"member": "cell 3, site 97, O 80 (InZn2)", "r²SCAN, whole hole": 0.85, "r²SCAN, half a hole": 1.39, "LAK, whole hole": 0.91}, {"member": "cell 4, site 100, O 86 (In2Zn)", "r²SCAN, whole hole": 0.76, "r²SCAN, half a hole": 1.31, "LAK, whole hole": 0.75}, {"member": "cell 4, site 115, O 152 (In2Zn)", "r²SCAN, whole hole": 0.83, "r²SCAN, half a hole": 1.32, "LAK, whole hole": 0.87}, {"member": "cell 4, site 151, O 102 (In2)", "r²SCAN, whole hole": 0.75, "r²SCAN, half a hole": 1.23, "LAK, whole hole": 0.76}, {"member": "cell 4, site 81, O 81 (InZn2)", "r²SCAN, whole hole": 1.57, "r²SCAN, half a hole": 2.04, "LAK, whole hole": 1.61}, {"member": "cell 5, site 123, O 139 (In3)", "r²SCAN, whole hole": 0.91, "r²SCAN, half a hole": 1.38, "LAK, whole hole": 0.91}, {"member": "cell 5, site 148, O 111 (InZn2)", "note": "Its form lies over another that a wider search found at its site.", "r²SCAN, whole hole": 1.03, "r²SCAN, half a hole": 1.53, "LAK, whole hole": 1.1}, {"member": "cell 5, site 148, from a later search, O 111 (InZn2)", "r²SCAN, whole hole": 1.0, "r²SCAN, half a hole": 1.47, "LAK, whole hole": 1.08}, {"member": "cell 5, site 156, O 156 (Zn3)", "note": "Its form leaves a lasting rearrangement of the film.", "r²SCAN, whole hole": 0.91, "r²SCAN, half a hole": 1.4, "LAK, whole hole": 0.92}, {"member": "cell 5, site 76, O 138 (InZn2)", "r²SCAN, whole hole": 0.7, "r²SCAN, half a hole": 1.24, "LAK, whole hole": 0.69}, {"member": "cell 6, site 120, O 148 (In3)", "r²SCAN, whole hole": 1.28, "r²SCAN, half a hole": 1.75, "LAK, whole hole": 1.32}, {"member": "cell 6, site 130, O 118 (In2Zn)", "r²SCAN, whole hole": 0.85, "r²SCAN, half a hole": 1.44, "LAK, whole hole": 0.81}, {"member": "cell 6, site 133, O 133 (In3)", "note": "Its form leaves a lasting rearrangement of the film.", "r²SCAN, whole hole": 0.88, "r²SCAN, half a hole": 1.41, "LAK, whole hole": 0.85}, {"member": "cell 6, site 82, O 80 (In2Zn)", "note": "Its form leaves a lasting rearrangement of the film.", "r²SCAN, whole hole": 1.01, "r²SCAN, half a hole": 1.42, "LAK, whole hole": 1.04}, {"member": "cell 7, site 100, O 112 (In2Zn)", "r²SCAN, whole hole": 0.9, "r²SCAN, half a hole": 1.34, "LAK, whole hole": 0.95}, {"member": "cell 7, site 101, O 142 (In3)", "note": "Its form relaxes to another structure in HSE06.", "r²SCAN, whole hole": 1.21, "r²SCAN, half a hole": 1.68, "LAK, whole hole": 1.26}, {"member": "cell 7, site 121, O 119 (In2)", "r²SCAN, whole hole": 0.75, "r²SCAN, half a hole": 1.08, "LAK, whole hole": 0.75}, {"member": "cell 7, site 139, O 155 (In3)", "note": "Its form lies over another that a wider search found at its site.", "r²SCAN, whole hole": 1.15, "r²SCAN, half a hole": 1.48, "LAK, whole hole": 1.2}, {"member": "cell 7, site 139, from a later search, O 90 (In3)", "r²SCAN, whole hole": 0.84, "r²SCAN, half a hole": 1.43, "LAK, whole hole": 0.84}], "agreement": {"margin": 0.1, "all methods": {"on_each_member's_sign": {"agree": 30, "disagree": 0}, "on_each_pair's_order": {"agree": 233, "disagree": 3, "too_close_to_tell": 199}}, "r²SCAN, half a hole against r²SCAN, whole hole": {"on_each_member's_sign": {"agree": 30, "disagree": 0}, "on_each_pair's_order": {"agree": 250, "disagree": 0, "too_close_to_tell": 185}, "mean_difference": 0.492, "mean_absolute_difference_as_percent_of_the_mean_size": 52.1, "mean_absolute_difference_in_changes_between_members_as_percent_of_their_mean_size": 34.6}, "LAK, whole hole against r²SCAN, whole hole": {"on_each_member's_sign": {"agree": 30, "disagree": 0}, "on_each_pair's_order": {"agree": 282, "disagree": 0, "too_close_to_tell": 153}, "mean_difference": 0.0153, "mean_absolute_difference_as_percent_of_the_mean_size": 3.3, "mean_absolute_difference_in_changes_between_members_as_percent_of_their_mean_size": 17.0}}}]}